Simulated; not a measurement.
{"formula": "Ba2Pt4AuSn3", "space_group": "P-4m2", "property": "Mössbauer parameters", "of": {"nucleus": "197Au"}, "method": {"name": "r²SCAN", "program": "dft", "known_error": "Those of linear gold(I) were 11 to 38% too small, and those of square-planar gold(III) up to 1.9 mm/s off, most of all where the measured one is near zero."}, "notes": ["Spin–orbit coupling is left out, which can move the gradients at and beside Pt, Au and Sn. In our tests it moved some heavy elements' by next to nothing, and Bi's in Bi₂Se₃ by over half."], "structure": {"cell": {"a": 4.754, "c": 10.607}, "sites": [["Ba", "2g", 0, 0.5, 0.2539], ["Pt", "1a", 0, 0, 0], ["Pt", "1b", 0.5, 0.5, 0], ["Pt", "2g", 0, 0.5, 0.6311], ["Au", "1c", 0.5, 0.5, 0.5], ["Sn", "1d", 0, 0, 0.5], ["Sn", "2g", 0, 0.5, 0.8815]], "relaxed_in": "r²SCAN", "starting_structure": "a calculated one from the Alexandria database"}, "values": {"sites": {"Au": {"isomer_shift_mm_per_s": null, "quadrupole_splitting_mm_per_s": 0.91, "Vzz_1e21_V_per_m2": 8.62, "asymmetry": 0, "Vzz_axis": "along c"}}}, "ground_state": {"method": "r²SCAN", "program": "dft", "energy_above_hull_meV_per_atom": 41, "magnetic_order": "none"}, "notes_on_the_results": {"notes": ["The parameters are for atoms at rest. Velocities are for the γ ray of 77.3 keV. The splitting has the sign of eQVzz, for the ground level's tabulated quadrupole moment Q of +547 mb (Stone, IAEA, INDC(NDS)-0833, 2021).", "At Au the isomer shift comes out as +2.37 mm/s.", "By Löwdin's projections in the DFT code, Au's d orbitals hold 9.70 electrons, and dxy + dx²−y² − (dxz + dyz)/2 − dz² is −0.03, with z along the axis of Vzz. These counts move charge from anions to cations, so they compare only between sites with like neighbours, and to about 0.03 electron. A positive imbalance makes Vzz more positive, but uneven p orbitals, which aren't counted, often outweigh it.", "The isomer shift is against a source in Pt, from the density at the nucleus by a straight line that is fitted to the measured shifts of 12 sites. It misses those by nearly a fifth of their range, so the shift isn't given as a value."]}, "run_times": {"this_property": ["r²SCAN single point with electric field gradients (10 atoms, 1,620 k-points): 3.5 min on 4 vCPUs (Intel Xeon).", "r²SCAN single point with electric field gradients on a coarser k-mesh as a check (10 atoms, 768 k-points): 36 s on 4 vCPUs (Intel Xeon).", "r²SCAN single point (10 atoms, 384 k-points): 46 s on 4 vCPUs (AMD EPYC).", "Together these used 19 vCPU-minutes."]}}